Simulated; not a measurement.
{"formula": "Rb2Pd3PtO6", "space_group": "R-3m", "property": "orbital make-up of the electronic states", "method": {"name": "r²SCAN, with Löwdin's projections of the states", "program": "our DFT code", "known_error": "In our tests on 61 crystals, our DFT code and VASP agreed within 0.05 eV on a centre and 1 point on a share nine times in ten, but another choice of orbitals often changes a share by 10 to 60% of itself, and typically moves a centre by 0.1 eV, or by 0.3 for an early metal's d and 0.7 for a metal's p."}, "notes": ["Our DFT code projects the states on free atoms' orbitals, made orthogonal by Löwdin's method, and our own script averages over energy, so counts and shares are approximate.", "A shell's centre is the mean energy of the middle 80% of its filled states, over all its element's atoms, and its marks are the means around their 10% and 90% points. Its count includes its share of the bonds, so a formally empty shell has one too.", "What a shell has below the lowest energy that is counted, as in the 2s bands of N, O and F, is left out, so its count can be short.", "Energies are from the valence-band top, and states are counted down to −12 eV, or −17 for Rb 4p. A shell may have gaps between its marks, so its centre is a mean and needn't be a level. Weight in a distant band can pull a mark far out, and the centre too.", "The shares of the highest filled and the lowest empty state are means over any states that are degenerate with them. Those within 0.3 eV can differ, since a flatter band nearby can outweigh that state.", "The rest of the states lies in shells that aren't named, such as most elements' outer s, or in no orbital, as between the atoms. Most metals' empty p shells aren't projected on, so their neighbours' counts and shares take in part of that weight.", "These states are calculated without spin–orbit coupling, which would split Pt 5d and Rb 4p.", "The remaining notes are on the crystal's structure and ground state.", "In our tests on compounds of Rh, Ir, Pd, Pt or Au with oxygen or a halogen, the gap in r²SCAN was typically 30 to 50% narrower than HSE06's, which may itself be too wide."], "structure": {"cell": {"a": 6.204, "c": 19.207}, "sites": [["Rb", "6c", 0, 0, 0.3291], ["Pd", "9d", 0.5, 0, 0.5], ["Pt", "3b", 0, 0, 0.5], ["O", "18h", 0.166, 0.834, 0.2176]], "relaxed_in": "r²SCAN", "starting_structure": "a calculated one, made by putting other elements into a structure from the Materials Project or the Crystallography Open Database and relaxing it with the learned potential PET-OMat"}, "values": {"filled_shells": {"Rb 4p": {"electrons_per_atom": 6.0, "centre_eV": -11.34, "lower_mark_eV": -11.7, "upper_mark_eV": -10.9}, "Pd 4d": {"electrons_per_atom": 8.6, "centre_eV": -2.54, "lower_mark_eV": -6.1, "upper_mark_eV": -0.8}, "Pt 5d": {"electrons_per_atom": 7.7, "centre_eV": -4.47, "lower_mark_eV": -7.2, "upper_mark_eV": -1.6}, "O 2p": {"electrons_per_atom": 4.9, "centre_eV": -4.63, "lower_mark_eV": -7.0, "upper_mark_eV": -1.4}}, "shares_within_0.3_eV_of_the_valence_band_top_percent": {"Pd 4d": 66, "O 2p": 22, "Pt 5d": 4, "the rest": 9}, "shares_within_0.3_eV_of_the_conduction_band_bottom_percent": {"Pd 4d": 42, "O 2p": 35, "Pt 5d": 12, "the rest": 11}, "shares_of_the_highest_filled_state_percent": {"Pd 4d": 64, "O 2p": 23, "Pt 5d": 5, "the rest": 9}, "shares_of_the_lowest_empty_state_percent": {"Pd 4d": 45, "O 2p": 32, "Pt 5d": 9, "the rest": 14}}, "ground_state": {"method": "r²SCAN", "program": "our DFT code", "energy_above_hull_meV_per_atom": 0, "magnetic_order": "none"}, "notes_on_the_results": {"notes": ["The highest energy at which Rb 4p holds most of the states is −10.99 eV, and the next band begins 3.25 eV above that."]}, "run_times": {"this_property": ["Our DFT code, r²SCAN single point with density of states (12 atoms, 5×5×5 k-mesh, 11×11×11 k-mesh for the density of states): 24 s on 16 vCPUs (Intel Xeon)."]}}